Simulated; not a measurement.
{"formula": "La2Ti2O7", "space_group": "Cmc2_1", "property": "piezoelectric response", "method": {"name": "r²SCAN, from the Berry phases and stresses of strained cells, the Born charges and the vibrations at Γ, at 0 K", "program": "dft", "known_error": "In our tests of r²SCAN on three crystals like wurtzite, d₃₃ was 2 to 20% from the measured one, and a soft crystal's coefficients, or those whose electrons' and atoms' parts largely cancel, can be much further off."}, "notes": ["The coefficients are the independent ones of one domain, in Voigt's notation, with x along a and y in the plane of a and b. e is for a held strain, and d for a free crystal.", "The remaining notes are on the crystal's structure and ground state.", "A real form can lie above another if it is made at high pressure or temperature. DFT can also misrank two forms, as r²SCAN puts rutile above anatase, and hcp Co above bcc.", "In a wide-gap oxide of Ti, V, Nb, Ta, Mo or W, the gap in r²SCAN is typically 0 to 15% below the measured edge of absorption, by our tests."], "caution": "The crystal's structure or ground state is in some doubt; see the notes after the results.", "structure": {"cell": {"a": 3.907, "b": 25.595, "c": 5.585}, "sites": [["La", "4a", 0, 0.0524, 0], ["La", "4a", 0, 0.2021, 0.4172], ["Ti", "4a", 0, 0.337, 0.4585], ["Ti", "4a", 0, 0.4391, 0.9979], ["O", "4a", 0, 0.0497, 0.5286], ["O", "4a", 0, 0.1535, 1.0008], ["O", "4a", 0, 0.2805, 0.6737], ["O", "4a", 0, 0.2977, 0.1939], ["O", "4a", 0, 0.3829, 0.8103], ["O", "4a", 0, 0.4078, 0.3178], ["O", "4a", 0, 0.4889, 0.7387]], "relaxed_in": "r²SCAN", "starting_structure": "a measured one from the Crystallography Open Database"}, "values": {"largest_longitudinal_e_C_per_m2": 5.26, "largest_longitudinal_d_pC_per_N": 43.5, "largest_shear_d_pC_per_N": 47.1, "size_of_hydrostatic_d_pC_per_N": 24.5, "largest_longitudinal_g_mV_m_per_N": 70.0, "largest_thickness_coupling_k2_percent": 26.6, "largest_shear_thickness_coupling_k2_percent": 16.9, "largest_clamped_film_e31f_C_per_m2": 4.0, "largest_harvesting_figure_GPa": 29.6, "e_C_per_m2": {"e15": -1.52, "e24": 0.61, "e31": -0.25, "e32": -0.99, "e33": -5.26}, "d_pC_per_N": {"d15": -12.6, "d24": 13.1, "d31": 20.5, "d32": -1.4, "d33": -43.5}, "elastic_constants_GPa": {"C11": 324, "C12": 95.9, "C13": 155, "C22": 218, "C23": 60.8, "C33": 192, "C44": 46.7, "C55": 120, "C66": 75.3}}, "ground_state": {"method": "r²SCAN", "program": "dft", "energy_above_hull_meV_per_atom": 6, "magnetic_order": "none"}, "notes_on_the_results": {"notes": ["The longitudinal e is largest in size along c, at −5.26 C/m². Of that, −0.07 comes from the electrons with the atoms held, and −5.19 from the atoms' shifts.", "A plate's most nearly longitudinal thickness vibration has a coupling k² of up to 26.6%, with the plate's normal along c. Along it, the static permittivity with the cell held is 44.8, and the stiffness against stretching is 192 GPa. A shear thickness vibration's k² is up to 16.9%, with the normal along (x, y, z) = (0.57, 0.00, 0.82).", "In a film that its substrate holds in the plane, the transverse coefficient e₃₁,f, which is the charge on its faces for a stretch in the plane, is up to 4.00 C/m² in size, with the film's normal along c. The harvesting figure e₃₁,f²/ε is up to 29.6 GPa, with the normal along c, where the film's relative permittivity is 61.1.", "In size, the largest longitudinal d is 43.5 pC/N, along c. The largest voltage coefficient g of a plate with electrodes on its faces, which is d over the free crystal's permittivity, both along its normal, is 70.0 mV m/N, along c. The largest shear coefficient of any cut is 47.1 pC/N in size, with the field along (x, y, z) = (0.61, 0.00, 0.79), and the shear in a plane that contains the field. The hydrostatic coefficient, which is the polarisation that an equal pressure on all sides gives, is 24.5 pC/N in size. For a field along the polar axis, in whichever sense gives the larger result, the least of the three principal strain coefficients is −20.5 pC/N.", "The remaining notes are on the crystal's structure and ground state.", "The crystal lies 6 meV per atom above another structure of this formula, a measured one (COD 1001022) in space group P2_1."]}, "run_times": {"this_property": ["r²SCAN DFPT Γ-point phonons, permittivity and Born charges with their ground state (22 atoms, 40 k-points, 120-point k-mesh for the field's response in a reduced basis): 9.1 min on 16 vCPUs (AMD EPYC).", "r²SCAN single point with Berry-phase polarisation, 7 runs (22 atoms, 245 k-points): 37 s to 2.2 min each on 16 vCPUs (AMD EPYC), summing to 11 min.", "Together these used 5.3 vCPU-hours."]}}